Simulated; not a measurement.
{"formula": "C28H22N2O18Sm2", "space_group": "P-1", "property": "relaxed structure and formation energy", "method": {"name": "r²SCAN+rVV10", "program": "our DFT code", "known_error": "On molecular and organic crystals with hydrogen in our tests, none with a Hubbard U, it put 14 formation energies 0.1 eV per atom below their measured enthalpies, and made volumes 5% too small, on average. Its competing phases and elements may have used any of our builds. Put on one zero, their energies agreed within 0.13 meV per atom in nine of ten, but about one magnetic run in fifty ended in another state."}, "notes": ["The hull is built from a list of measured and predicted phases of these elements, in the same method. Most of those were relaxed by a learned potential and then loosely by DFT, which in a few left the potential's cell as it was.", "The formation energy leaves out zero-point energy, which matters with so much hydrogen.", "An organic compound can lie far above the hull and still keep, since its bonds change only over high barriers.", "The groups are judged by their atoms' distances, and leave out bonds to metals.", "A label such as H1 counts that element's sites, in the structure's order.", "Our list of phases has no other structure of this formula, so none was compared.", "Sm is calculated as trivalent, with its 4f electrons held in the core, so their moment and levels are left out. Its PAW file is pslibrary's, regenerated with an added f projector that was set by agreement with VASP.", "Holding 4f in the core leaves false steps in formation energy from one lanthanide to the next. In our tests against measurement, and relative to La₂O₃, the sesquioxides in plain r²SCAN are bound too weakly by 0.4 eV for each Pr, 0.25 for Nd and 0.1 for Sm, and too strongly by up to 0.1 for Tb to Er and 0.2 for Tm. Gd's and Lu's, with 4f in the valence, are 0.15 and 0.2 too weak on that scale. The steps are smaller in alloys. The energy above the hull mostly cancels these steps. A frozen 4f shell overstates the lanthanides' contraction. In our r²SCAN tests against measured cells, insulators' volumes were typically 2% too large with Pr or Nd and 1 to 2% too small with Dy to Tm, against 0.5% too large with Y, La or Lu. Sm's empty 4f level may really lie below the conduction band, and narrow the gap.", "The gap in r²SCAN+rVV10 is usually too narrow, unless a real 4f level lies inside it."], "values": {"formation_energy_eV_per_atom": -0.751, "energy_above_hull_meV_per_atom": 171, "band_gap_eV": 3.31, "gap_is_direct": false, "least_direct_gap_eV": 3.35, "density_g_per_cm3": 2.34, "volume_Å3_per_atom": 9.63, "magnetic_order_without_4f_moments": "none", "covalent_groups_of_non_metals_per_formula_unit": {"C13H7NO5": 2, "H2O": 4, "C2O4": 1}, "dimensions_of_bonding": 3, "is_polar": false, "nearest_neighbours_Å": {"H–O": 0.97, "H–C": 1.08, "C–O": 1.24, "C–C": 1.36, "N–C": 1.36, "Sm–O": 2.39}, "neighbours": {"N": "3 C (1 at 1.36, 1 at 1.37 and 1 at 1.43 Å)", "H1 and H10": "1 O at 0.98 Å, facing 1 O at 1.84 to 1.89 Å (O–H···O 166 to 167°)", "H2, H3, H5, H6, H8, H9 and H11": "1 C at 1.08 to 1.09 Å", "H4": "1 O at 0.99 Å, facing 1 O at 1.71 Å (O–H···O 161°)", "H7": "1 O at 0.97 Å, facing 1 O at 2.18 Å (O–H···O 173°)", "Sm": "9 O at 2.39 to 2.58 Å", "C1 and C6": "1 H at 1.08 Å, 1 C at 1.36 Å and 1 N at 1.36 to 1.37 Å (C–C–N 121°)", "C2, C4, C9, C10 and C13": "1 H at 1.08 to 1.09 Å and 2 C at 1.36 to 1.43 Å (C–C–C 119 to 122°)", "C3, C12 and C14": "2 O at 1.24 to 1.28 Å (122 to 125° apart) and 1 C at 1.50 to 1.55 Å", "C5": "2 C at 1.39 Å and 1 N at 1.43 Å", "C7 and C11": "3 C at 1.39 to 1.51 Å", "C8": "1 O at 1.27 Å and 2 C at 1.42 and 1.43 Å", "O1": "2 H at 0.98 and 0.99 Å (104° apart) and 1 Sm at 2.49 Å", "O2, O3, O4, O6, O7 and O8": "1 C at 1.24 to 1.27 Å and 1 Sm at 2.39 to 2.58 Å", "O5": "2 H at 0.97 and 0.98 Å (104° apart)", "O9": "1 C at 1.28 Å and 2 Sm at 2.47 and 2.50 Å"}, "lowest_mixture_of_other_formulas": [{"formula": "C", "share_of_atoms": 0.34}, {"formula": "(NH4)4(CO3)(HCO3)2·H2O", "space_group": "Fmm2", "share_of_atoms": 0.257, "formation_energy_eV_per_atom": -0.915, "structure_is_from": "the Materials Project"}, {"formula": "H2O", "space_group": "R-3", "share_of_atoms": 0.208, "formation_energy_eV_per_atom": -1.067, "structure_is_from": "the Materials Project"}, {"formula": "Sm(CO3)(OH)", "space_group": "P2_12_12_1", "share_of_atoms": 0.194, "formation_energy_eV_per_atom": -2.39, "structure_is_from": "the Materials Project"}], "energy_above_that_mixture_meV_per_atom": 171}, "structure": {"cell": {"a": 7.218, "b": 8.42, "c": 11.875, "alpha": 74.45, "beta": 87.19, "gamma": 85.75}, "sites": [["N", "2i", 0.0102, 0.2074, 0.0659], ["H", "2i", 0.0885, 0.1143, 0.5622], ["H", "2i", 0.062, 0.1008, 0.3551], ["H", "2i", 0.1059, 0.3753, 0.8492], ["H", "2i", 0.0941, 0.305, 0.5313], ["H", "2i", 0.1387, 0.7251, 0.7969], ["H", "2i", 0.1827, 0.1319, 0.9399], ["H", "2i", 0.2072, 0.1582, 0.7176], ["H", "2i", 0.3635, 0.7515, 0.9133], ["H", "2i", 0.3937, 0.9537, 0.0837], ["H", "2i", 0.4152, 0.1343, 0.7429], ["H", "2i", 0.4283, 0.385, 0.9261], ["Sm", "2i", 0.3007, 0.6888, 0.496], ["C", "2i", 0.0217, 0.8007, 0.8186], ["C", "2i", 0.0424, 0.6273, 0.1324], ["C", "2i", 0.073, 0.4833, 0.3416], ["C", "2i", 0.0903, 0.1015, 0.2648], ["C", "2i", 0.1145, 0.7014, 0.0218], ["C", "2i", 0.1618, 0.1215, 0.0326], ["C", "2i", 0.1603, 0.5584, 0.2243], ["C", "2i", 0.2401, 0.9983, 0.235], ["C", "2i", 0.2774, 0.0229, 0.1128], ["C", "2i", 0.3058, 0.6946, -0.0004], ["C", "2i", 0.3535, 0.5572, 0.2048], ["C", "2i", 0.4066, 0.0429, 0.5148], ["C", "2i", 0.4228, 0.62, 0.0911], ["C", "2i", 0.4885, 0.4799, 0.3], ["O", "2i", 0.0178, 0.2132, 0.5733], ["O", "2i", 0.0844, 0.5714, 0.655], ["O", "2i", 0.164, 0.478, 0.4311], ["O", "2i", 0.2652, 0.9584, 0.5345], ["O", "2i", 0.2924, 0.1203, 0.7811], ["O", "2i", 0.335, 0.89, 0.3094], ["O", "2i", 0.4071, 0.1898, 0.517], ["O", "2i", 0.4284, 0.6546, 0.7011], ["O", "2i", 0.4819, 0.4464, 0.6218]], "relaxed_in": "r²SCAN+rVV10", "before_relaxation": {"source": "a measured one from the Crystallography Open Database", "space_group": "P-1", "cell": {"a": 7.287, "b": 8.514, "c": 12.024, "alpha": 73.99, "beta": 87.97, "gamma": 85.97}, "sites": [["N", "2i", 0.011, 0.211, 0.0644], ["H", "2i", 0.065, 0.122, 0.56], ["H", "2i", 0.0702, 0.1046, 0.3388], ["H", "2i", 0.0861, 0.3783, 0.8554], ["H", "2i", 0.09, 0.285, 0.543], ["H", "2i", 0.1138, 0.73, 0.8016], ["H", "2i", 0.18, 0.1308, 0.9554], ["H", "2i", 0.22, 0.157, 0.733], ["H", "2i", 0.3484, 0.7314, 0.9294], ["H", "2i", 0.3698, 0.9654, 0.09], ["H", "2i", 0.4, 0.102, 0.756], ["H", "2i", 0.4579, 0.3921, 0.9187], ["Sm", "2i", 0.3006, 0.6887, 0.4954], ["C", "2i", 0.0184, 0.7954, 0.8222], ["C", "2i", 0.0407, 0.6247, 0.1331], ["C", "2i", 0.07, 0.4852, 0.3421], ["C", "2i", 0.0899, 0.1036, 0.2622], ["C", "2i", 0.1122, 0.697, 0.0243], ["C", "2i", 0.1566, 0.1219, 0.0334], ["C", "2i", 0.1572, 0.5566, 0.2255], ["C", "2i", 0.2315, 0.9974, 0.2344], ["C", "2i", 0.2679, 0.0207, 0.1138], ["C", "2i", 0.3004, 0.6888, 0.0035], ["C", "2i", 0.3476, 0.5544, 0.2068], ["C", "2i", 0.4082, 0.0401, 0.5163], ["C", "2i", 0.4159, 0.6159, 0.095], ["C", "2i", 0.4826, 0.4795, 0.3021], ["O", "2i", 0.0172, 0.2107, 0.5674], ["O", "2i", 0.0855, 0.5687, 0.6546], ["O", "2i", 0.1608, 0.4837, 0.4297], ["O", "2i", 0.2703, 0.9558, 0.5349], ["O", "2i", 0.2981, 0.1223, 0.7851], ["O", "2i", 0.3223, 0.8889, 0.3087], ["O", "2i", 0.4103, 0.1838, 0.5213], ["O", "2i", 0.4342, 0.652, 0.6993], ["O", "2i", 0.4871, 0.4483, 0.6209]]}}, "measured": ["Measured at an unlisted temperature: a = 7.287 Å, b = 8.514 Å, c = 12.024 Å, α = 73.99°, β = 87.97° and γ = 85.97° (Feng et al., Dalton transactions, 2013; COD 7023149). The relaxed volume is 3.1% smaller. In the measured cell, the relaxed fractional coordinates put every atom but H within 0.10 Å of its measured place, and every H within 0.31 Å. A measured place of H is often rough, above all where it was found with X-rays, which hardly see H and put it too near the atom that it is bonded to."], "notes_on_the_results": {"notes": ["DFT reaches this structure both by itself and after a learned potential has taken the relaxation's first steps. No distortion of lower symmetry was looked for, except any that an order of spins or orbitals brings, so the crystal may be unstable against one.", "Through its 9 O, Sm shares an edge with 1 Sm. That count leaves out N and C.", "The formation energy is relative to N₂ molecules, H₂ molecules, rhombohedral Sm, graphite and O₂ molecules.", "No moments survive from a start with parallel spins.", "The band gap is indirect, from the zone-boundary point k = (0, 0.5, 0.5) to a point near k = (0.48, −0.19, 0.22). The least direct gap lies at the zone-boundary point k = (0.5, 0.5, 0). Here k is in the reciprocal axes of the conventional cell."]}, "run_times": {"relaxation_and_ground_state": ["The learned potential PET-OMat, first guess at the structure, which DFT may not use (72 atoms): 34 s on 4 vCPUs (AMD EPYC).", "Our DFT code, r²SCAN+rVV10 single point, 2 runs (72 atoms, 18 k-points, spin-polarised): 20 to 24 s each on 16 vCPUs (AMD EPYC).", "Our DFT code, r²SCAN+rVV10 relaxation, 4 runs (72 atoms): from 25 s (12 k-points, 7 steps) to 62 s (18 k-points, 12 steps) on 16 vCPUs (AMD EPYC), summing to 2.4 min.", "Our DFT code, r²SCAN+rVV10 single point with band energies, 3 runs (72 atoms, 18 k-points): from 17 s (bands at 15 k-points) to 53 s (bands at 74 k-points) on 16 vCPUs (AMD EPYC), summing to 2.0 min.", "Together these used 83 vCPU-minutes."]}}